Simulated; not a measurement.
{"formula": "K4Na2BiSb", "space_group": "P-6m2", "property": "Bader charges", "method": {"name": "r²SCAN+rVV10, with Bader's analysis of the density", "program": "our DFT code", "known_error": "In our tests on over 100 crystals, our DFT code's and VASP's mean charges of an element differed by 0.01 e in the median, and by about 0.3 e at most, in perchlorates, where our DFT code's match a calculation with all the electrons."}, "notes": ["A Bader charge is not an oxidation state: in a salt it's usually smaller, and in an alloy it also counts how the atoms share the space.", "Our own script averages the atoms' charges, and gives any maximum of the density on a bond between two like atoms of a non-metal or metalloid to those atoms.", "The values leave out spin–orbit coupling.", "The remaining notes are on the crystal's structure and ground state.", "The ground state's two gaps alone don't show whether spin–orbit coupling has inverted the bands.", "Without spin–orbit coupling, the gap in r²SCAN+rVV10 of a compound of Pb, Bi or Po can be far wider than the real one, as it is in PbTe and Bi₂Te₃.", "With spin–orbit coupling a gap in r²SCAN+rVV10 is usually too narrow, unless the bands are inverted, so it needn't be nearer the real one than the gap without."], "values": {"mean_charges_e": {"K": 0.71, "Na": 0.75, "Bi": -2.14, "Sb": -2.18}, "mean_basin_volumes_Å3": {"K": 26.5, "Na": 14.3, "Bi": 85.0, "Sb": 82.3}}, "structure": {"cell": {"a": 5.633, "c": 10.993}, "sites": [["K", "2g", 0, 0, 0.3378], ["K", "2h", "1/3", "2/3", 0.1669], ["Na", "1e", "2/3", "1/3", 0], ["Na", "1f", "2/3", "1/3", 0.5], ["Bi", "1a", 0, 0, 0], ["Sb", "1d", "1/3", "2/3", 0.5]], "relaxed_in": "r²SCAN+rVV10", "starting_structure": "a calculated one from the Open Quantum Materials Database"}, "ground_state": {"method": "r²SCAN+rVV10", "program": "our DFT code", "energy_above_hull_meV_per_atom": 1, "magnetic_order": "none"}, "run_times": {"this_property": ["Our DFT code, r²SCAN+rVV10 single point with Bader charges (8 atoms, 196 k-points): 28 s on 4 vCPUs (Intel Xeon)."]}}